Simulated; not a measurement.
{"property": "capture of carriers at a defect's level", "host": "wurtzite ZnO", "formula": "ZnO", "space_group": "P6_3mc", "defect": "Fe on a site of Zn", "symbol": "Fe_Zn", "level": "(+1/0)", "series": ["Capture at the levels of Fe_Zn in wurtzite ZnO", "Capture at the (+1/0) level of Fe_Zn in wurtzite ZnO, alone and with a neighbouring defect", "Capture at the (+1/0) level of defects on a site of Zn in wurtzite ZnO", "Capture at the (+1/0) level of Fe on a cation's site, in several hosts"], "method": "Every value is calculated by DFT, and not measured, in our plane-wave PAW DFT code. Each is under its method's name: the screened hybrid HSE06; DD-r²SCAN, which is r²SCAN with a share of 1/ε∞ = 0.229 of unscreened exact exchange; the middle-range hybrid HISS; or plain r²SCAN, whose gap is too narrow. The cell has 140 sites, on r²SCAN's lattice, with one mean-value k-point and smooth cutoffs centred on 510 eV (HSE06 and HISS) and 540 eV (DD-r²SCAN and r²SCAN). Each charge's start came from a search of many sites, shapes and spins in r²SCAN and HSE06. HSE06 relaxed those starts. To find two states that a downhill path joins, one charge's structure is then given the other charge and relaxed. Each method relaxed both states at those spins, and followed each along the line through the minima, with closed shells kept unpolarised. Lower electronic states were searched for at both minima's structures, and not at the other points. The points take a looser SCF tolerance than the default, which moved a test's energy by under 0.2 meV. Where the carrier leaves its orbital on the defect, the difference of the two curves is extended as a straight line. Levels have Kumagai and Oba's correction (Phys. Rev. B 89, 195205), and count from that method's own band edges. The ions beyond the cell are added, as a second vibration that a point charge displaces, to the relaxation energies, Huang–Rhys factors, light, barriers and cross-sections. Cross-sections follow Alkauskas, Yan and Van de Walle (Phys. Rev. B 90, 075202), on each method's anharmonic curves. All take HSE06's electron–phonon coupling with the bands within 26 meV of the edge, uncorrected for the cell's charge, and a point charge's Sommerfeld factor at HSE06's harmonic mean mass. That analysis is by our own code. There is no spin–orbit coupling, dispersion term, vibrational entropy or narrowing of the gap by vibrations.", "lab_check": {"result": "This kind missed most of the marks that were set before it was compared with measurements. Only its levels passed. The figures are HSE06's, mostly for Si, Ge and GaN, and no gate oxide or silicon nitride was checked.", "levels": "Passed in HSE06 and DD-r²SCAN, and missed in the other two. 55 of 57 were found, and missed by 0.13 eV on average (10% of the gap), and by up to 0.67. DD-r²SCAN's missed by 0.13, HISS's by 0.18 and r²SCAN's by 0.28. Differences within a host missed by 0.14 eV, which is 90% of their mean size, though those over 0.2 eV had the right sign in 93% of pairs. The only three in oxides (Ga₂O₃ and ZnO) were all about 0.4 eV too shallow (34 to 71% of their depth). HSE06's gaps of GaN and AlN are 8% too narrow, and the other hybrids' 5 to 16% too wide. Oxides' gaps may be further off.", "relaxation_energies": "Missed. 20 were too large by 0.17 eV on average (53% of the measured mean), as an offset and not a factor, and the other hybrids' were larger still. In GaN about 0.07 eV of that comes from how the measured ones are defined. Changes within a host were good to 28%, and those over 0.1 eV had the right sign in 96% of pairs. Ten phonon energies were 37% too low, largely as they leave out the ions beyond the cell.", "light": "Missed. All 16 energies were too low, by 0.45 eV on average (17%; DD-r²SCAN's missed by 12% and HISS's by 11%) and by up to 1.3 in ZnO, though changes over 0.2 eV within a host all had the right sign. Ten widths in GaN were within 11% on average, but their order was unreliable.", "cross_sections": "Missed badly. 30 of 44 got a value. The 16 that release under three times their relaxation energy were off by a median factor of 10, and by up to 10⁵. The other 14 were off by a median factor of about 6,000, and by up to 10¹⁰ or more, nearly all too low, as were all 7 at attractive centres.", "barriers": "Missed. The cross-sections' own had a value for only 11, which missed by 0.02 eV on average, or as much as their size. Of the 16 classical barriers on the curves, 8 were under 0.1 eV, and the rest were 0.12 to 2.3 eV. So a high barrier or a small cross-section here doesn't show that the real capture is slow."}, "known_error": "A random sample, of 69 levels of 25 defects, was repeated in HSE06 in a cell about twice as large, at one k-point. In gaps over 2 eV the levels moved by 0.3% of the gap on average, the relaxation energies by 1.5% of their mean and the barriers by 5% of theirs. In narrower gaps those were 1.3%, 7% and 27%, the last mostly in a few cases. Cross-sections typically moved under twofold, but at worst by over 10⁵ (in Ge). By the later, fuller set of those repeats, about one in nine distances between the minima, and one in seven Huang–Rhys factors, moved by 10% or more. Searching 26 crossings in all coordinates changed their barriers by about 20% of their mean, and lowered 5 by over 0.1 eV. In a small cell, VASP's HSE06 repeated 172 sums of the two relaxation energies to 0.3% of their mean in the wider gaps, and to 0.5% in the narrower. In one more it ended in another electronic state, and was 55% higher. A barrier that rests on an extended curve is rough. Searching 47 defects again, with three times the random moves, found a state that was over 0.1 eV lower at 5 of their 154 stable charges (3%), all in oxides.", "definitions": "Q is the mass-weighted distance along the straight line from the higher charge's minimum (x = 0) to the lower's (x = 1). A charge's relaxation energy is its energy at the other's structure above its own minimum. Its phonon energy is from the cell's curvature along Q about that minimum, and its Huang–Rhys factor counts the phonons in its relaxation. A barrier on the curves is the least classical energy at which the two states meet, with the carrier at its band's edge. Tunnelling or a crossing off the line can make a real activation energy far lower, and a repulsive centre's field adds to it. Marcus's is (released − λ)²/4λ, for the mean relaxation energy λ, where the two are within twofold. A capture is inverted if it releases more than the final charge's relaxation energy. Light's energies are vertical ones, between the level and that band's edge. They're given where they lie in the gap and both charges keep the carrier on the defect, and don't show that it glows. A width is at half height, for a Gaussian. It takes one vibration along the line for all those in the cell, and so is narrower than they would give wherever soft and stiff ones both take part. A cross-section is for direct capture by many phonons alone, into one final structure, and is the coefficient over √(3kT/m), with the density-of-states mass. It leaves out capture through excited or hydrogen-like states, other vibrations, Auger capture and light, so a real one can be far larger. The carrier is taken to be in its band, though many oxides trap holes by themselves. A host's atom between the sites, with an empty site beside it, has sometimes just swung aside by about 1 Å, with its bonds whole. A small v is a vacancy.", "notes_with_values_in_HSE06_unless_they_name_another_method": ["Some of these results are doubtful; see the notes after them."], "band_gap_eV": {"HSE06": 2.54, "DD-r²SCAN": 3.35, "HISS": 3.46, "r²SCAN": 1.26}, "level_above_valence_band_eV": {"HSE06": 2.5, "DD-r²SCAN": 3.04, "HISS": 2.65}, "distance_between_the_minima_u½Å": {"HSE06": 1.4, "DD-r²SCAN": 1.43, "HISS": 1.41}, "longest_move_of_an_atom_Å": {"HSE06": 0.12, "DD-r²SCAN": 0.13, "HISS": 0.13}, "part_of_each_relaxation_energy_from_ions_beyond_the_cell_eV": 0.21, "states": [{"charge": 1, "net_spin_μB": 5, "structure_in_HSE06": "One Fe lies on a 4-fold site of Zn, with 4 O at 1.89 to 1.90 Å.", "relaxation_energy_eV": {"HSE06": 0.95, "DD-r²SCAN": 1.01, "HISS": 1.06}, "phonon_energy_meV": {"HSE06": 59, "DD-r²SCAN": 60, "HISS": 64}, "Huang_Rhys_factor": {"HSE06": 16.0, "DD-r²SCAN": 16.0, "HISS": 16.0}}, {"charge": 0, "net_spin_μB": 4, "structure_in_HSE06": "One Fe lies on a 4-fold site of Zn, with 4 O at 1.99 to 2.03 Å.", "relaxation_is_a_rough_one_from_an_extended_curve_in": "HSE06 and DD-r²SCAN", "relaxation_energy_eV": {"HSE06": 0.9, "DD-r²SCAN": 0.98, "HISS": 1.05}, "phonon_energy_meV": {"HSE06": 53, "DD-r²SCAN": 54, "HISS": 57}, "Huang_Rhys_factor": {"HSE06": 16.0, "DD-r²SCAN": 17.0, "HISS": 18.0}}], "electron_capture": {"reaction": "Fe_Zn(+1) + e⁻ → Fe_Zn(0)", "centre": "attractive", "energy_released_eV": {"HSE06": 0.04, "DD-r²SCAN": 0.31, "HISS": 0.81}, "barrier_on_the_curves_eV": {"HISS": 0.01}, "Marcus's_barrier_eV": {"HSE06": 0.21, "DD-r²SCAN": 0.12, "HISS": 0.01}, "absorbed_light_that_frees_the_carrier_eV": {"HSE06": 0.99, "DD-r²SCAN": 1.32, "HISS": 1.88}, "doubts_on_the_cross_section": "The coupling along the line is very weak, as it is where symmetry forbids it, so other vibrations, or a band just past the edge, may carry the capture. An attractive centre often captures much faster through its hydrogen-like states.", "direct_multiphonon_cross_section_at_300_K_cm²": {"HSE06": 5.9e-20, "DD-r²SCAN": 3.1e-18, "HISS": 1.2e-16}, "its_range_among_the_hybrids_in_decades": 3.3, "in_HSE06": {"coupling_eV_per_u½Å": 0.0034, "coupling_taken_at": "Fe_Zn(0)", "Sommerfeld_factor_at_300_K": 8.9, "coefficient_at_300_K_cm³_per_s": 1.4e-12, "cross_section_cm²": {"150 K": 5.5e-21, "450 K": 2.5e-19}, "its_activation_energy_near_300_K_eV": 0.1}}, "hole_capture": {"reaction": "Fe_Zn(0) + h⁺ → Fe_Zn(+1)", "centre": "neutral", "energy_released_eV": {"HSE06": 2.5, "DD-r²SCAN": 3.04, "HISS": 2.65}, "Marcus's_barrier_eV": {"HSE06": 0.67, "DD-r²SCAN": 1.05, "HISS": 0.6}, "emitted_light_eV": {"HSE06": 1.55, "DD-r²SCAN": 2.03, "HISS": 1.58}, "its_width_at_0_K_eV": {"HSE06": 0.55, "DD-r²SCAN": 0.57, "HISS": 0.59}, "doubts_on_the_cross_section": "The coupling along the line is very weak, as it is where symmetry forbids it, so other vibrations, or a band just past the edge, may carry the capture.", "direct_multiphonon_cross_section_at_300_K_cm²": {"HSE06": 2.5e-23, "DD-r²SCAN": "under 1e-24", "HISS": 6.8e-23}, "in_HSE06": {"coupling_eV_per_u½Å": 0.0034, "coupling_taken_at": "Fe_Zn(0)", "Sommerfeld_factor_at_300_K": 1.0, "coefficient_at_300_K_cm³_per_s": 2.3e-16, "cross_section_cm²": {"150 K": 6.4e-24, "450 K": 1.7e-22}, "its_activation_energy_near_300_K_eV": 0.1}}, "agreement_between_methods": {"the_level_lies": {"in the gap's upper half": "HSE06, DD-r²SCAN and HISS"}, "the_lower_barrier_on_the_curves_is": {"the electron's": "HSE06, DD-r²SCAN and HISS"}, "the_electron's_capture_is": {"not inverted": "HSE06, DD-r²SCAN and HISS"}, "the_hole's_capture_is": {"inverted": "HSE06, DD-r²SCAN and HISS"}, "range_of_λ_among_the_hybrids_as_percent_of_its_mean": 13}, "atoms_in_HSE06": {"orbital_that_takes_the_carrier": "By Löwdin's projections at x = 0.5 and one k-point, which can make like atoms differ, it has 88% on Fe1 (mostly d), and 0% on the half of the atoms that is furthest from the defect.", "bonds_and_near_distances_that_change_most_Å_from_+1_to_0": ["O4–Fe1 1.896 → 2.028", "O2–Fe1 1.891 → 2.004", "O1–Fe1 1.891 → 2.002", "O3–Fe1 1.891 → 1.985", "Zn1–O2 2.042 → 1.974", "Zn2–O1 2.042 → 1.974"], "columns": "atom | place at x = 0, in Å from the defect's middle | move to x = 1, in Å | moments at x = 0 and 1, in μB | Bader charges likewise", "nearest_atoms": ["Fe1 | 0.00 0.00 0.00 | -0.02 -0.01 -0.02 | 4.15 3.63 | 1.83 1.39", "O1 | 0.00 1.79 -0.60 | 0.02 0.10 -0.04 | 0.18 0.07 | -1.30 -1.32", "O2 | 1.55 -0.90 -0.59 | 0.10 -0.03 -0.04 | 0.18 0.07 | -1.30 -1.32", "O3 | -1.55 -0.90 -0.59 | -0.10 -0.06 -0.01 | 0.18 0.07 | -1.30 -1.33", "O4 | 0.00 0.00 1.90 | -0.02 -0.01 0.11 | 0.17 0.06 | -1.29 -1.32", "Zn1 | 1.63 -0.94 -2.64 | 0.00 0.00 0.02 | 0.01 0.01 | 1.31 1.30", "Zn2 | 0.00 1.88 -2.64 | 0.00 0.00 0.03 | 0.01 0.01 | 1.31 1.30"]}, "curves_in_HSE06": {"columns": "x | Q in u½Å | the cell's energy in eV above its own minimum, of Fe_Zn(+1) | of Fe_Zn(0). Brackets mark a point that the curve leaves out, as one charge's electrons are changing their state there or before it, and a dash one that wasn't obtained.", "points": ["-1.64 | -2.30 | 2.618 | (3.052)", "-1.23 | -1.73 | 1.417 | (1.866)", "-0.83 | -1.17 | 0.616 | (1.077)", "-0.42 | -0.59 | 0.152 | (0.620)", "0.00 | 0.00 | 0.000 | (0.469)", "0.25 | 0.35 | 0.050 | 0.393", "0.50 | 0.70 | 0.194 | 0.174", "0.75 | 1.05 | 0.425 | 0.043", "1.00 | 1.40 | 0.738 | 0.000", "1.45 | 2.04 | 1.485 | 0.133", "1.96 | 2.75 | 2.586 | 0.587", "2.51 | 3.52 | 3.997 | 1.384", "3.10 | 4.35 | (5.189) | 2.581"]}, "host_crystal": {"primitive_cell_Å": ["3.2354 0.0000 0.0000", "-1.6177 2.8020 0.0000", "0.0000 0.0000 5.2115"], "supercell_matrix": [[2, 4, -1], [1, -3, -1], [-4, -3, -1]], "nearest_image_Å": 12.4, "means_over_directions_in_r²SCAN": {"optical_permittivity": 4.36, "static_permittivity": 9.08, "mean_longitudinal_optical_phonon_meV": 70}, "masses_of_one_band_and_valley_in_HSE06": {"electron": {"density_of_states": 0.25, "harmonic_mean": 0.25}, "hole": {"density_of_states": 1.7, "harmonic_mean": 0.7}}}, "notes_on_the_results": {"notes_with_values_in_HSE06_unless_they_name_another_method": ["When the lowest Fe_Zn(+1) was given an electron, a carrier stayed spread over the cell as it relaxed.", "In r²SCAN a carrier spread over the cell on relaxing, so there are no values."]}, "run_times": ["HSE06 relaxation and search for lower electronic states in our DFT code, 4 runs (140 atoms): 22 to 43 s each on one H100.", "HSE06 in our DFT code: both charges' relaxations, the points of both curves, and the searches for lower electronic states (140 atoms): 285 s on one H100.", "HSE06 relaxation of the perfect supercell, and band edges in the primitive cell, in our DFT code (140 atoms): 13 s on one H200.", "HSE06 electron–phonon couplings with the band edges in our DFT code (140 atoms): 99 s on one H100.", "DD-r²SCAN in our DFT code: both charges' relaxations, the points of both curves, and the searches for lower electronic states (140 atoms): 289 s on one H100.", "DD-r²SCAN relaxation of the perfect supercell, and band edges in the primitive cell, in our DFT code (140 atoms): 17 s on one H200.", "HISS in our DFT code: both charges' relaxations, the points of both curves, and the searches for lower electronic states (140 atoms): 288 s on one H100.", "HISS relaxation of the perfect supercell, and band edges in the primitive cell, in our DFT code (140 atoms): 26 s on one H200.", "r²SCAN in our DFT code: both charges' relaxations, the points of both curves, and the searches for lower electronic states (140 atoms): 1,147 s on 32 vCPUs (AMD EPYC 9755).", "r²SCAN relaxation of the perfect supercell, and band edges in the primitive cell, in our DFT code (140 atoms): 12 s on 32 vCPUs (AMD EPYC)."]}